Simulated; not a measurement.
{"formula": "CsHI", "space_group": "Immm", "property": "spin–orbit splittings at the band edges", "method": {"name": "r²SCAN with spin–orbit coupling", "program": "dft", "known_error": "In our tests on 11 semiconductors with no atom heavier than tellurium, r²SCAN's split-off energies were typically 5% under the measured ones (in Carrier and Wei, arXiv:cond-mat/0403409), while its gaps are usually too narrow, and its spin splittings have had only one test against measurement (Sakano et al., arXiv:1205.3005)."}, "notes": ["The bands, and so the gap, were made self-consistent with spin–orbit coupling, with no atom moved.", "The crystal has an inversion, which with time reversal keeps every level twofold, so no band's spins are split.", "Coordinates of k are in the reciprocal axes of the conventional cell.", "The remaining notes are on the crystal's structure and ground state.", "The gap in r²SCAN+rVV10 is typically 20 to 30% too narrow, by our tests.", "With spin–orbit coupling a gap in r²SCAN+rVV10 is usually too narrow, so it needn't be nearer the real one than the gap without."], "caution": "The crystal's structure or ground state is in some doubt; see the notes after the results.", "values": {"r²SCAN_gap_without_the_coupling_eV": 4.67, "r²SCAN_gap_with_the_coupling_eV": 4.39, "valence_top_at": "zone-boundary point k = (0, 0, 1)", "conduction_bottom_at": "near k = (0, 0, 0.17)", "valence_spin_splitting_meV": 0, "valence_spin_splitting_coefficient_α_eV_Å": 0, "conduction_spin_splitting_meV": 0, "conduction_spin_splitting_coefficient_α_eV_Å": 0}, "structure": {"cell": {"a": 5.229, "b": 5.495, "c": 17.496}, "sites": [["Cs", "4i", 0, 0, 0.3591], ["H", "4g", 0, 0.4317, 0], ["I", "4i", 0, 0, 0.143]], "relaxed_in": "r²SCAN+rVV10", "starting_structure": "a calculated one from the Alexandria database"}, "ground_state": {"method": "r²SCAN+rVV10", "program": "dft", "energy_above_hull_meV_per_atom": 76, "magnetic_order": "none"}, "notes_on_the_results": {"notes": ["Without the coupling, neither edge is a threefold level that lies clear of the other bands, so no split-off energy is given.", "The remaining notes are on the crystal's structure and ground state.", "The crystal's strongest bonds, judged by their lengths, formed layers before its relaxation, and now form a three-dimensional network."]}, "run_times": {"this_property": ["r²SCAN single point, 2 runs (6 atoms): 7 s (36 k-points) and 11 s (147 k-points) on 4 vCPUs (Intel Xeon).", "r²SCAN single point with band energies, 3 runs (6 atoms, 36 k-points): from 7 s (bands at 7 k-points) to 16 s (bands at 63 k-points) on 4 vCPUs (Intel Xeon), summing to 31 s.", "r²SCAN+SOC single point with band energies (6 atoms, 36 k-points, with a search for the band edges over many further k-points): 8 s on 16 vCPUs (Intel Xeon).", "Together these used 5.4 vCPU-minutes."]}}